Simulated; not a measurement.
{"formula": "RaSiH6", "space_group": "R-3m", "property": "relaxed structure and formation energy", "method": {"name": "r²SCAN", "program": "dft", "known_error": "On compounds other than oxides and halides in our tests, it missed measured formation enthalpies by 0.06 eV per atom and volumes by 1.6% on average."}, "notes": ["A learned potential took the relaxation's first steps, and DFT finished it. No distortion of lower symmetry was looked for, except any that an order of spins or orbitals brings, so the crystal may be unstable against one.", "The values with spin–orbit coupling rest on a further run, with no atom moved. All the others leave it out.", "The hull is built from a list of measured and predicted phases of these elements, in the same method. Most of those were relaxed by a learned potential and then loosely by DFT, which in a few left the potential's cell as it was.", "The formation energy leaves out zero-point energy, which matters with so much hydrogen.", "The formation energy is relative to bcc Ra, diamond Si and H₂ molecules.", "Our list of phases has no other structure of this formula, so none was compared.", "Nearly all the compounds of Ra from which the hull is built are copies of like elements' compounds, so a missing competing phase is likelier than usual.", "Radium has no stable isotope, so this crystal is radioactive.", "The gap in r²SCAN is typically 20 to 30% too narrow, by our tests."], "values": {"formation_energy_eV_per_atom": -0.269, "energy_above_hull_meV_per_atom": 0, "cohesive_energy_eV_per_atom": 2.79, "band_gap_eV": 2.27, "gap_is_direct": false, "least_direct_gap_eV": 3.31, "density_g_per_cm3": 4.51, "volume_Å3_per_atom": 11.99, "magnetic_order": "none", "formation_energy_with_spin_orbit_eV_per_atom": -0.269, "band_gap_with_spin_orbit_eV": 2.28, "least_direct_gap_with_spin_orbit_eV": 3.31, "dimensions_of_bonding": 3, "is_polar": false, "nearest_neighbours_Å": {"Si–H": 1.6, "Ra–H": 2.75}, "neighbours": {"Ra": "12 H (6 at 2.75 and 6 at 2.77 Å)", "Si": "6 H at 1.60 Å [SiH₆ octahedron]", "H": "1 Si at 1.60 Å and 2 Ra at 2.75 and 2.77 Å"}, "shortest_distances_of_other_pairs_Å": {"Ra–Si": 3.39}, "lowest_mixture_of_other_formulas": [{"formula": "SiH4", "space_group": "P2_1/c", "share_of_atoms": 0.625, "formation_energy_eV_per_atom": -0.004, "structure_is_from": "the Materials Project"}, {"formula": "RaH2", "space_group": "Pnma", "share_of_atoms": 0.375, "formation_energy_eV_per_atom": -0.536, "structure_is_by_analogy": true}], "energy_above_that_mixture_meV_per_atom": -66}, "structure": {"cell": {"a": 7.004, "c": 6.771}, "sites": [["Ra", "3a", 0, 0, 0], ["Si", "3b", 0, 0, 0.5], ["H", "18h", 0.1055, 0.8945, 0.6405]], "relaxed_in": "r²SCAN", "before_relaxation": {"source": "a guess, made by putting other elements into another crystal's structure, with its cell estimated from like compounds, by learned potentials and a fit to DFT's volumes", "space_group": "R-3m", "cell": {"a": 7.065, "c": 6.956}, "sites": [["Ra", "3a", 0, 0, 0], ["Si", "3b", 0, 0, 0.5], ["H", "18h", 0.1048, 0.8952, 0.6351]]}}, "notes_on_the_results": {"notes": ["Through its 12 H, Ra shares faces with 2 Si, edges with 6 Ra, and corners with 6 Si. Through its 6 H, Si shares faces with 2 Ra, and corners with 6 Ra.", "The relaxed crystal is itself among the listed phases, one built by analogy with a form of BaSiH₆.", "No moments survive from a start with parallel spins.", "The band gap is indirect, from the zone-boundary point k = (0.5, 0, 0.5) to Γ. The least direct gap lies at Γ. Here k is in the reciprocal axes of the conventional cell."]}, "run_times": {"relaxation_and_ground_state": ["The learned potential PET-MAD, first guess at the structure, which DFT may not use (8 atoms): 12 s on 4 vCPUs (AMD EPYC).", "r²SCAN single point, 3 runs (8 atoms): from 3 s (80 k-points) to 13 s (100 k-points, spin-polarised) on 4 vCPUs (Intel Xeon), summing to 25 s.", "r²SCAN relaxation (8 atoms, 100 k-points, 6 steps): 14 s on 4 vCPUs (Intel Xeon).", "r²SCAN single point with band energies, 3 runs (8 atoms, 100 k-points): from 2 s (bands at 11 k-points) to 4 s (bands at 19 k-points) on 4 vCPUs, summing to 9 s.", "r²SCAN+SOC single point with band energies (8 atoms, 80 k-points, bands at 10 k-points): 9 s on 4 vCPUs (Intel Xeon).", "Together these used 4.6 vCPU-minutes."]}}